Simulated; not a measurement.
{"formula": "Cr2TaSe6", "space_group": "C2/m", "property": "relaxed structure and formation energy", "method": {"name": "r²SCAN+rVV10", "program": "dft", "known_error": "On layered crystals in our tests, it missed measured formation enthalpies by 0.08 eV per atom and volumes by 1.9% on average. Its competing phases and elements may have used any of our builds. Put on one zero, their energies agreed within 0.13 meV per atom in nine of ten, but about one magnetic run in fifty ended in another state."}, "notes": ["A learned potential took the relaxation's first steps, and DFT finished it. No distortion of lower symmetry was looked for, except any that an order of spins or orbitals brings, so the crystal may be unstable against one.", "The values with spin–orbit coupling rest on a further run, with no atom moved and the spins started along c. All the others leave it out.", "The hull is built from a list of measured and predicted phases of these elements, in the same method. Most of those were relaxed by a learned potential and then loosely by DFT, which in a few left the potential's cell as it was.", "In our tests the cohesive energies of 22 transition metals missed by 0.4 eV per atom on average, and a compound carries its elements' errors in proportion.", "The states at the Fermi level are averaged over about 0.1 eV.", "A label such as Se1 counts that element's sites, in the structure's order.", "The formation energy is relative to antiferromagnetic bcc Cr, bcc Ta and trigonal Se.", "Our list of phases has no other structure of this formula, so none was compared.", "Without a U, r²SCAN+rVV10 can turn an insulating sulfide or selenide with moments into a metal, as r²SCAN did GaV₄S₈ in our tests, though most such metals had no gap in HSE06 either.", "r²SCAN+rVV10 can give a metal moments that are too large, or that the real one lacks, and can choose the wrong order."], "caution": "Some of these results are doubtful; see the notes after them.", "structure": {"cell": {"a": 15.904, "b": 3.531, "c": 7.401, "beta": 107.54}, "sites": [["Cr", "4i", 0.3351, 0, 0.6712], ["Ta", "2a", 0, 0, 0], ["Se", "4i", 0.168, 0, 0.0879], ["Se", "4i", 0.1712, 0, 0.572], ["Se", "4i", 0.5015, 0, 0.747]], "relaxed_in": "r²SCAN+rVV10", "before_relaxation": {"source": "a calculated one from the Alexandria database", "space_group": "C2/m", "cell": {"a": 16.864, "b": 3.509, "c": 7.994, "beta": 113.01}, "sites": [["Cr", "4i", 0.3375, 0, 0.6773], ["Ta", "2a", 0, 0, 0], ["Se", "4i", 0.1653, 0, 0.1004], ["Se", "4i", 0.1762, 0, 0.5569], ["Se", "4i", 0.4971, 0, 0.757]]}}, "values": {"formation_energy_eV_per_atom": -0.776, "energy_above_hull_meV_per_atom": 26, "cohesive_energy_eV_per_atom": 4.34, "band_gap_eV": 0.0, "states_at_fermi_level_per_eV_per_atom": 0.33, "unenhanced_sommerfeld_coefficient_mJ_per_K2_per_mol_of_atoms": 0.77, "density_g_per_cm3": 6.36, "volume_Å3_per_atom": 22.02, "magnetic_order": "ferromagnetic", "kind_of_order_is_decided_in_this_method": false, "net_moment_μB_per_formula_unit": 5.28, "formation_energy_with_spin_orbit_eV_per_atom": -0.777, "band_gap_with_spin_orbit_eV": 0.0, "states_at_fermi_level_with_spin_orbit_per_eV_per_atom": 0.34, "dimensions_of_bonding": 2, "is_polar": false, "nearest_neighbours_Å": {"Cr–Se": 2.49, "Ta–Se": 2.55}, "neighbours": {"Cr": "6 Se at 2.49 to 2.53 Å [CrSe₆ octahedron, angles 88 to 95°]", "Ta": "6 Se (2 at 2.55 and 4 at 2.58 Å) [TaSe₆ octahedron, angles 86 to 94°]", "Se1": "2 Cr at 2.52 Å and 1 Ta at 2.55 Å", "Se2": "3 Cr (1 at 2.49 and 2 at 2.50 Å)", "Se3": "1 Cr at 2.53 Å and 2 Ta at 2.58 Å"}, "shortest_distances_of_other_pairs_Å": {"Cr–Ta": 3.47, "Cr–Cr": 3.53, "Ta–Ta": 3.53}, "lowest_mixture_of_other_formulas": [{"formula": "Cr2Se3", "space_group": "R-3", "share_of_atoms": 0.556, "formation_energy_eV_per_atom": -0.834, "structure_is_from": "the Materials Project"}, {"formula": "TaSe3", "space_group": "P2_1/m", "share_of_atoms": 0.444, "formation_energy_eV_per_atom": -0.762, "structure_is_from": "the Materials Project"}], "energy_above_that_mixture_meV_per_atom": 26}, "notes_on_the_results": {"notes": ["Through its 6 Se, Cr shares edges with 4 Cr and 2 Ta. Through its 6 Se, Ta shares edges with 4 Cr and 2 Ta.", "The strongest bonds, judged by their lengths, form layers, and the shortest contact between those is Se–Se at 3.64 Å.", "The magnetic order is undecided, since the lowest states are too close to rank with confidence."]}, "run_times": {"relaxation_and_ground_state": ["The learned potential PET-OMat, first guess at the structure, which DFT may not use (9 atoms): 9 s on 4 vCPUs (AMD EPYC).", "r²SCAN+rVV10 single point (9 atoms, 60 k-points, spin-polarised): 18 s on 4 vCPUs (AMD EPYC).", "r²SCAN+rVV10 single point, 25 runs (light settings): from 7 s (9 atoms, 240 k-points) to 50 s (36 atoms, 72 k-points, spin-polarised) on 16 vCPUs (AMD EPYC), summing to 8.3 min.", "r²SCAN+rVV10 relaxation, 9 runs (spin-polarised): from 19 s (9 atoms, 525 k-points, 5 steps) to 2.5 min (36 atoms, 54 k-points, 9 steps) on 16 vCPUs (AMD EPYC), summing to 9.0 min.", "r²SCAN+rVV10 single point with band energies (9 atoms, 640 k-points, bands at 386 k-points, spin-polarised): 47 s on 16 vCPUs (AMD EPYC).", "r²SCAN+rVV10 single point with density of states (9 atoms, 96 k-points, 768-point k-mesh for the density of states, spin-polarised): 23 s on 16 vCPUs (AMD EPYC).", "r²SCAN+rVV10+SOC single point with density of states (9 atoms, 96 k-points, 768-point k-mesh for the density of states): 47 s on 16 vCPUs (AMD EPYC).", "Together these used 5.2 vCPU-hours."]}}